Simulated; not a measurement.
{"formula": "MgHgZn2Se4", "space_group": "I-42m", "property": "lattice thermal conductivity", "of": {"temperature_K": 300}, "method": {"name": "the phonons' Boltzmann equation with three-phonon, four-phonon and isotope scattering, and wave-like tunnelling between branches, on forces from r²SCAN+rVV10", "program": "The DFT code, phono3py 4.13 and FourPhonon 1.3, with our own scripts for the force constants", "known_error": "In our test of r²SCAN near 300 K on 44 crystals that are bonded in three dimensions, it lay typically 13% above single crystals' measured values and 50% above polycrystals', and one in ten was off by a factor of 2."}, "notes": ["Mg and Hg are ordered here on sites with like surroundings, over which a real sample may mix them at random. The conductivity is the ordered model's. Scattering by disorder is left out, so the disordered alloy's may be several times lower, above all where it mixes unlike masses.", "The conductivity is a mean over directions, for the perfect lattice as it is at 0 K, whether or not that survives to this temperature.", "The force constants were fitted to the forces in 140 randomly displaced supercells, with Born charges found by perturbation theory with r²SCAN.", "The strongest bonds set the cubic forces' share, which says little of a loosely held atom.", "The carriers' medians are weighted by the heat that each mode carries, and that of the free path needn't be the product of the other two. These medians follow whichever modes still carry the heat, so more scattering can raise them.", "Branches are counted from the lowest at each wavevector.", "The phonons' mesh has 1,210 wavevectors, and a listed mode's share of the heat is that of all its equivalent wavevectors together. The modes nearest Γ also stand for the longer waves that the mesh misses, so their shares, and those of the lowest frequencies, depend on the mesh. The four-phonon rates are sampled at random, so the lifetime and share of a mode that is scattered mostly that way can be far off.", "Tunnelling between branches is in the conductivity, and is left out of the shares of the heat and of the medians.", "The grains' walls are taken to scatter every phonon. The values by axis within one grain have the bulk crystal's tunnelling.", "Wavevectors q are in the reciprocal axes of the conventional cell.", "The values leave out spin–orbit coupling.", "The remaining notes are on the crystal's structure and ground state.", "The gap in r²SCAN+rVV10 is typically 20 to 30% too narrow, by our tests.", "With spin–orbit coupling a gap in r²SCAN+rVV10 is usually too narrow, so it needn't be nearer the real one than the gap without."], "values": {"conductivity_W_per_m_K": 2.4, "conductivity_by_axis_W_per_m_K": {"a": 2.6, "b": 2.6, "c": 2.0}, "isotopically_pure_conductivity_W_per_m_K": 2.5, "conductivity_in_100_nm_grains_W_per_m_K": 1.6, "conductivity_by_axis_within_one_100_nm_grain_W_per_m_K": {"a": 1.8, "b": 1.8, "c": 1.2}, "frequency_below_which_heat_is_carried_in_100_nm_grains_cm-1": {"50%": 56, "90%": 113}, "percent_of_heat_by_the_lowest_three_branches_in_100_nm_grains": 34, "lattice_thermal_diffusivity_mm2_per_s": 1.5, "isochoric_heat_capacity_MJ_per_m3_K": 1.58, "heat_carriers": {"median_free_path_nm": 20, "median_speed_km_per_s": 1.6, "median_lifetime_ps": 13, "percent_of_heat_capacity_that_carries_half_the_heat": 1.2}, "frequency_below_which_heat_is_carried_cm-1": {"50%": 29, "90%": 101}, "percent_of_heat_by_frequency_cm-1": {"0 to 20": 36, "20 to 40": 19, "40 to 60": 14, "60 to 80": 13, "80 to 100": 8, "100 to 120": 5, "120 to 140": 2, "over 140": 4}, "percent_of_heat_by_branch": {"1": 25, "2": 20, "3": 10, "4": 10, "5": 7, "6": 4, "7 to 24": 25}, "modes_that_carry_the_most_heat": [{"branch": 1, "at": "q = (1/11, 0, 0)", "equivalent_wavevectors": 4, "frequency_cm-1": 10, "speed_km_per_s": 1.9, "lifetime_ps": 300, "percent_of_heat": 5.4}, {"branch": 2, "at": "q = (1/11, 0, 0)", "equivalent_wavevectors": 4, "frequency_cm-1": 11, "speed_km_per_s": 2.0, "lifetime_ps": 240, "percent_of_heat": 5.2}, {"branch": 1, "at": "q = (1/11, 0, 1/5)", "equivalent_wavevectors": 8, "frequency_cm-1": 11, "speed_km_per_s": 1.4, "lifetime_ps": 220, "percent_of_heat": 4.2}, {"branch": 3, "at": "q = (1/11, 0, 0)", "equivalent_wavevectors": 4, "frequency_cm-1": 19, "speed_km_per_s": 3.4, "lifetime_ps": 50, "percent_of_heat": 3.1}, {"branch": 2, "at": "q = (1/11, 1/11, 1/5)", "equivalent_wavevectors": 8, "frequency_cm-1": 15, "speed_km_per_s": 1.5, "lifetime_ps": 140, "percent_of_heat": 2.5}, {"branch": 1, "at": "q = (0, 0, 1/5)", "equivalent_wavevectors": 2, "frequency_cm-1": 11, "speed_km_per_s": 1.9, "lifetime_ps": 230, "percent_of_heat": 2.4}, {"branch": 2, "at": "q = (0, 0, 1/5)", "equivalent_wavevectors": 2, "frequency_cm-1": 11, "speed_km_per_s": 1.9, "lifetime_ps": 230, "percent_of_heat": 2.4}, {"branch": 3, "at": "q = (0, 0, 1/5)", "equivalent_wavevectors": 2, "frequency_cm-1": 21, "speed_km_per_s": 3.5, "lifetime_ps": 63, "percent_of_heat": 2.3}], "heat_capacity_weighted_anharmonic_linewidth_percent_of_frequency": 2.3, "cubic_forces_at_classical_thermal_displacements_percent_of_harmonic": 23, "four_phonon_percent_of_heat_carrying_phonons_scattering": 25, "tunnelling_percent_of_conductivity": 4}, "structure": {"cell": {"a": 5.789, "c": 11.845}, "sites": [["Mg", "2a", 0, 0, 0], ["Hg", "2b", 0, 0, 0.5], ["Zn", "4d", 0, 0.5, 0.25], ["Se", "8i", 0.2421, 0.2421, 0.1352]], "relaxed_in": "r²SCAN+rVV10", "starting_structure": "a calculated one from the Alexandria database"}, "ground_state": {"method": "r²SCAN+rVV10", "program": "dft", "energy_above_hull_meV_per_atom": 29, "magnetic_order": "none"}, "notes_on_the_results": {"notes": ["The conductivity would be 35% higher without four-phonon scattering, and unchanged in the relaxation-time approximation.", "Our own correction for the longest sound waves, which phono3py's mesh samples poorly, gives 13% of the conductivity.", "Tunnelling isn't calculated again for the mean values without four-phonon scattering, with one isotope of each element and in grains, but is held at 0.11 W/(m K).", "By the fitted force constants, the lowest optical mode at Γ is 40 cm⁻¹, moving the atoms mostly perpendicular to c, with 49% of its kinetic energy on Hg, 26% on Se and 26% on Zn; and the lowest mode of the waves that double the cell, at the zone-boundary point q = (0, 0, 1), is 28 cm⁻¹, moving the atoms mostly perpendicular to c, with 75% of its kinetic energy on Hg and 19% on Se. Under 40 cm⁻¹ the fit can be off by tens of cm⁻¹, and can hide a weak instability.", "A separate calculation of its harmonic spectrum, by frozen waves, found no imaginary mode at its own wavevectors."]}, "run_times": {"this_property": ["Drawing of randomly displaced supercells: 1 s on 4 vCPUs (Intel Xeon).", "r²SCAN+rVV10 single point, 45 runs: from 11 s (24 atoms, 9 k-points) to 59 s (40 atoms, 9 k-points) on 4 vCPUs, summing to 19 min.", "r²SCAN+rVV10 single point, 97 runs: from 7 s (32 atoms, 9 k-points) to 27 s (40 atoms, 12 k-points) on 16 vCPUs (AMD EPYC), summing to 23 min.", "r²SCAN+rVV10 single point, 2 runs (40 atoms, 12 k-points): 3 s each on one H100 GPU.", "r²SCAN DFPT permittivity and Born charges with their ground state (8 atoms, 147 k-points, further k-points of its own for the field's response): 34 s on 16 vCPUs (AMD EPYC).", "phono3py and FourPhonon, phonon Boltzmann transport with three-phonon scattering and randomly sampled four-phonon processes, after a fit of force constants to given forces (8 atoms, 1,210 three-phonon q-points): 2.7 min on 16 vCPUs (Intel Xeon).", "Together these used 8.2 vCPU-hours and 6 s of an H100."]}}